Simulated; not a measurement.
{"formula": "Be2Ge2As3P", "space_group": "C2", "property": "point defect", "of": {"defect": "interstitial H"}, "method": {"name": "r²SCAN supercell at one k-point, searched from several starting structures in PBEsol, corrected for its size, and set against HSE06's band edges", "program": "VASP 6.6.1, with our DFT code for the band edges and the permittivity, and pydefect 0.10.1 for the correction", "known_error": "Hydrogen's levels were 0.07 eV from measured ones on average in eight semiconductors; formation energies were 0.5 eV off for Schottky and Frenkel pairs, nearly all in halides, and a like calculation of neutral oxygen vacancies was 0.8 eV off."}, "notes": ["Charges from +1 to −1 were calculated, in a supercell of 48 atoms whose images lie 10.0 Å apart. There, at one mean-value k-point, away from Γ, VASP relaxed eleven defect structures with PBEsol, and then, with r²SCAN, the best at each charge that the defect held. A relaxation stops, often at its first step in the second functional, once it is predicted to gain under 4 meV more in the first or 8 meV in the second, and that gain is counted. One that runs out of steps may have up to 50 meV left. The size correction (after Kumagai and Oba) uses a static permittivity of 11.7 to 12.0 by axis.", "H₂ is taken as no richer than at 1000 K and 1 bar, and all else is at 0 K.", "Only its likeliest places were calculated, so a lower one may have been missed. Only the nearest neighbours are listed, so longer bonds may be left out."], "values": {"host_band_gap_eV": 1.33, "stable_charges": [1, -1], "transition_levels": [{"charges": "+1/-1", "above_valence_band_eV": 0.93, "below_conduction_band_eV": 0.4}], "formation_energy_with_fermi_level_at_valence_band_top_eV": {"+1": 1.33, "-1": 3.19}, "formation_energy_with_fermi_level_in_mid_gap_eV": 1.99, "growth_for_these_energies": {"favours_the_defect": "most", "chemical_potentials_from_elements_at_0_K_eV": {"H": -0.71}, "in_equilibrium_with": ["H₂ gas at 1000 K and 1 bar"]}}, "structure": {"cell": {"a": 11.984, "b": 5.35, "c": 5.342, "beta": 116.46}, "sites": [["Be", "4c", 0.1216, 0, 0.8631], ["Ge", "4c", 0.1235, 0.4864, 0.379], ["As", "2a", 0, 0.7696, 0], ["As", "4c", 0.2501, 0.2428, 0.2199], ["P", "2b", 0, 0.2189, 0.5]], "relaxed_in": "r²SCAN", "starting_structure": "a calculated one from the Open Quantum Materials Database"}, "ground_state": {"method": "r²SCAN", "program": "our DFT code", "energy_above_hull_meV_per_atom": 3, "magnetic_order": "none"}, "notes_on_the_results": {"notes": ["Aligned by the mean electrostatic potential, HSE06's valence-band top lies 0.21 eV below r²SCAN's, and its conduction-band bottom 0.18 eV above r²SCAN's, whose gap is 0.94 eV with the supercell's settings. Unless it is said below, a deep level stays put while those edges move, so its depth changes by that edge's shift.", "The level (+1/−1) takes more than one electron at once (negative U), and there the charge 0 lies 0.36 eV higher by a hydrogen-like estimate.", "At a charge of +1, it has 1 P at 1.39 Å. At a charge of −1, it has 1 Ge at 1.60 Å.", "The remaining notes are on the crystal's structure and ground state.", "At its size, the gap in r²SCAN is typically 20 to 40% too narrow, by our tests, and can be under half the real one."]}, "run_times": {"this_property": ["Our DFT code, r²SCAN single point (8 atoms, 60 k-points): 11 s on 4 vCPUs (AMD EPYC).", "Our DFT code, HSE06 single point with band energies (8 atoms, 5×5×5 k-mesh, bands at 3 k-points): 99 s on 16 vCPUs (AMD EPYC).", "Our DFT code, r²SCAN single point with band energies (8 atoms, 135 k-points, bands at 4 k-points): 16 s on 4 vCPUs (AMD EPYC).", "Our DFT code, r²SCAN DFPT Γ-point phonons, permittivity and Born charges with their ground state (8 atoms, 128 k-points, 432-point k-mesh for the density and further k-points of its own for the field's response): 1.8 min on 16 vCPUs (AMD EPYC).", "pydefect, finite-size charge corrections, 11 runs: 2 to 3 s each on 4 vCPUs, summing to 25 s.", "Its runs, timed or not, include those on the perfect crystal, and any on an element, but not those behind its hull of competing phases."]}}